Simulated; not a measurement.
{"material": "A free film of monoclinic (P2₁/c) Hf0.5Zr0.5O2 with (011) faces, 4 layers of cations thick, at its crystal's own lattice, bare", "series": ["A free film of monoclinic (P2₁/c) Hf0.5Zr0.5O2 with (011) faces, at its crystal's own lattice, bare. What changes is the thickness.", "A free film of a compound in the phase monoclinic (P2₁/c) with (011) faces, 4 layers of cations thick, at its crystal's own lattice, bare. What changes is the compound.", "A free film of Hf0.5Zr0.5O2 with faces that come from the fluorite cube's {110}, 4 layers of cations thick, at its crystal's own lattice, bare. What changes is the phase and its face."], "method": "Plane-wave PAW DFT in VASP 6.6.1, with static nuclei and a 600 eV cutoff, on a neutral periodic film of Zr4Hf4O16 with 14 Å of vacuum and a dipole correction. It was cut from the crystal's r²SCAN+rVV10 structure (indexed on a cell of 5.107, 5.209 and 5.268 Å at 90.0°, 99.2° and 90.0°), with a face of 5.107 × 7.409 Å at 83.5°. Hf and Zr fill alternate planes, which cross the film. Energies are on a 3×1 k-mesh that is shifted off Γ. Levels are on a 2×2 one with Γ, which can miss a band's edge, and so are HSE06's energies, as differences from r²SCAN+rVV10's. One-shot HSE06 is HSE06's energy and levels on r²SCAN+rVV10's orbitals, without self-consistency. There is no vibrational energy, substrate or electrode. The learned potential PET-MAD, with an electrostatic term of ours, relaxed 474 arrangements of a face on 1 cut between the layers of cations, with the inside held, and then 10 whole films. It also relaxed 4 starts made from the forms that like films take at another thickness or strain, in a smaller cell or in a like compound, or from its own with Hf and Zr exchanged. With steps from PET-MAD, r²SCAN+rVV10 relaxed 1 structure. No larger cell was searched, and no other phase unless this film or a like one fell into it. Every atom was free, with no symmetry. The other functionals' values are single points on that structure and on its crystal's. By our own marks, a film keeps its phase if at most a twentieth of its middle layers' bonds break, as few are new, and as vectors they lie within 0.42 Å of the crystal's on average. A bond that moves by over 1.2 Å counts as broken.", "known_errors": ["r²SCAN+rVV10's bare surface energies, as means over Wulff shapes, against 17 measured on oxides, nearly all by calorimetry on powders: 28% off on average (our mark is 25%), and 7 are too large in size; the changes between them are 79% off (mark 50%), and 37 of 49 go the right way. This missed our marks. The measurements disagree too: monoclinic ZrO2 has 3.45 J/m² by its heat of solution (Radha et al., 2009), and 1.93 by that of adsorbing water (Drazin and Castro, 2015).", "r²SCAN+rVV10's shifts of the outer atoms, against 18 from diffraction on TiO2, Al2O3, MgO and ZnO: 64% off on average (our mark is 40%), and 12 are too large in size; 16 of 18 have the right sign. This missed our marks.", "The crystals' ionisation energies in HSE06, one-shot or self-consistent, against 9 from photoemission on oxides and GaN: 7% off on average (our mark is 10%), and 3 are too large in size; the changes between them are 71% off (mark 50%), and 24 of 27 go the right way. This missed our marks.", "A search with twice the effort, from another seed, found a lower form, by over 0.02 J/m², in 0 of 40 bare films that keep their phase. The largest gain was 0.00 J/m², or 0% of their mean surface energy.", "The records give the forms so found, but a film with no such start may have missed as much.", "In PBEsol, Quantum ESPRESSO's energies for each area differ from VASP's by 1.1% on average, in 82 of our bare films.", "On average over the 306 of our bare Hf0.5Zr0.5O2 films that had both, one-shot HSE06 differs from self-consistent HSE06 by 0.2% in the energy for each area, +0.05 eV (+0.6%) in the ionisation energy and +0.13 eV (+2.4%) in the gap."], "thickness_at_the_crystal's_density_nm": 0.74, "r²SCAN+rVV10_phase": "Of the 34 bonds that its middle has as cut, it has broken 0, and it has made 0 new. As vectors they lie 0.19 Å from the crystal's. The coordination there is 6.4. So it keeps its phase.", "energies": {"about": "The film's energy over that of its crystal, for the area of its two faces, so it's their mean.", "surface_energy_J_per_m2": {"r²SCAN+rVV10": 1.816, "r²SCAN": 1.6, "PBEsol": 1.492, "LDA": 1.686, "one-shot HSE06": 1.477, "HSE06": 1.474, "spread_as_percent_of_the_main_value": 19}, "the_compound's_usual_phase": "monoclinic (P2₁/c)", "the_film's_energy_over_that_phase's_crystal_meV_per_cation": {"r²SCAN+rVV10": 1065.2, "r²SCAN": 938.7, "PBEsol": 875.1, "LDA": 989.2, "one-shot HSE06": 866.3, "HSE06": 864.9}}, "r²SCAN+rVV10_stress": {"about": "The film's stress beyond its crystal's, as the mean of its two faces. It's positive where a face would shrink, and x is along the cell's first axis.", "surface_stress_N_per_m": {"xx": -2.15, "yy": 1.6, "xy": 0.47}}, "levels_eV": {"the_top's_vacuum_over_the_bottom's": {"r²SCAN+rVV10": 0.0, "r²SCAN": 0.0, "PBEsol": 0.0, "LDA": 0.0, "HSE06": -0.01}, "about_the_edges": "Against the vacuum beside each face. The film's own edges are its last filled and first empty levels, wherever in the film they lie. The crystal's edges are those of the bulk, placed by the mean potential at the middle layers' cations, so they leave out surface states and confinement.", "the_film's_own_edges": {"r²SCAN+rVV10": {"top": {"ionisation_energy": 6.42, "electron_affinity": 2.12}, "bottom": {"ionisation_energy": 6.42, "electron_affinity": 2.12}, "gap": 4.3}, "one-shot HSE06": {"top": {"ionisation_energy": 7.18, "electron_affinity": 1.68}, "bottom": {"ionisation_energy": 7.18, "electron_affinity": 1.68}, "gap": 5.5}, "HSE06": {"top": {"ionisation_energy": 7.11, "electron_affinity": 1.73}, "bottom": {"ionisation_energy": 7.12, "electron_affinity": 1.73}, "gap": 5.38}}, "the_crystal's_edges": {"r²SCAN+rVV10": {"top": {"ionisation_energy": 6.34, "electron_affinity": 2.08}, "bottom": {"ionisation_energy": 6.35, "electron_affinity": 2.08}, "gap": 4.27}, "one-shot HSE06": {"top": {"ionisation_energy": 7.08, "electron_affinity": 1.63}, "bottom": {"ionisation_energy": 7.08, "electron_affinity": 1.63}, "gap": 5.45}, "HSE06": {"top": {"ionisation_energy": 7.01, "electron_affinity": 1.66}, "bottom": {"ionisation_energy": 7.01, "electron_affinity": 1.66}, "gap": 5.35}}}, "r²SCAN+rVV10_structure": {"about": "Coordinations are Hoppe's effective ones, with their weighted bond lengths. An anion's charge is Bader's, with its hydrogens'. A face's anions are those down to 1.2 Å under its outer layer of cations.", "space_group_within_0.05_A": "P1", "its_cut_leaves_two_like_faces": true, "the_crystal": {"coordination": 6.7, "bond_A": 2.134, "bader_charge_e": 2.66, "anions": ["4 O on 3 cations at 2.09 Å, -1.31 e", "4 O on 4 cations at 2.20 Å, -1.36 e"]}, "layers_of_cations_from_the_top": {"coordination": [5.2, 6.5, 6.4, 5.3], "bond_A": [2.068, 2.126, 2.121, 2.068], "bader_charge_e": [2.58, 2.65, 2.64, 2.59]}, "spacings_between_them_A": [1.215, 2.411, 1.194], "their_changes_from_the_crystal's_percent": [-21.0, 12.5, -22.3], "each_face's_anions_and_any_foreign_ones_inside": {"top": ["1 O on 2 cations at 1.97 Å, -1.21 e", "4 O on 3 cations at 2.12 Å, -1.32 e"], "bottom": ["1 O on 2 cations at 1.97 Å, -1.21 e", "4 O on 3 cations at 2.12 Å, -1.32 e"]}, "cell_A": [[5.107, 0.0, 0.0], [0.842, 7.361, 0.0], [0.0, 0.0, 20.1]], "fractional_positions": {"O": "0.4316 0.4867 0.6512; 0.0052 0.1175 0.6432; 0.9269 0.6443 0.6370; 0.4173 0.8464 0.6004; 0.5752 0.1598 0.5879; 0.0907 0.3643 0.5474; 0.9756 0.8751 0.5376; 0.6177 0.5050 0.5319; 0.4874 0.9954 0.4689; 0.1348 0.6192 0.4634; 0.0150 0.1388 0.4543; 0.5357 0.3359 0.4131; 0.6948 0.6468 0.3998; 0.1856 0.8587 0.3645; 0.1020 0.3759 0.3590; 0.6721 0.0106 0.3488", "Hf": "0.7815 0.9117 0.6208; 0.2591 0.6149 0.5719; 0.8639 0.4121 0.4536; 0.3330 0.1199 0.3830", "Zr": "0.7729 0.3812 0.6207; 0.2426 0.0884 0.5487; 0.8458 0.8856 0.4271; 0.3266 0.5849 0.3789"}}, "run_times": ["a crystal's r²SCAN+rVV10 relaxation in VASP, with steps from PET-MAD, 5 runs (12 to 24 atoms): 246 to 776 s each on 16 vCPUs (AMD EPYC, Intel Xeon).", "a search of the faces with the learned potential PET-MAD, 2 runs (24 atoms): 156 to 281 s each on 16 vCPUs (AMD EPYC).", "a film's r²SCAN+rVV10 relaxation in VASP, with steps from PET-MAD (24 atoms): 246 s on 16 vCPUs (AMD EPYC).", "relaxations with the learned potential PET-MAD, 2 runs (24 atoms): 29 to 35 s each on 8 vCPUs (AMD EPYC).", "a film's single points in VASP, in r²SCAN+rVV10, r²SCAN, PBEsol and the LDA, with Bader's charges by critic2 (24 atoms): 263 s on 16 vCPUs (Intel Xeon).", "a film's one-shot HSE06 single point in VASP, after one in r²SCAN+rVV10 (24 atoms): 288 s on 16 vCPUs (AMD EPYC).", "a film's HSE06 single point in VASP, after one in r²SCAN+rVV10 (24 atoms): 1,079 s on 16 vCPUs (Intel Xeon).", "a crystal's single points in VASP, in r²SCAN+rVV10, r²SCAN, PBEsol and the LDA, with Bader's charges by critic2 (12 atoms): 194 s on 8 vCPUs (Intel Xeon).", "a crystal's one-shot HSE06 single point in VASP, after one in r²SCAN+rVV10, 2 runs (12 atoms): 210 to 284 s each on 8 vCPUs (AMD EPYC).", "a crystal's HSE06 single point in VASP, after one in r²SCAN+rVV10, 2 runs (12 atoms): 754 to 929 s each on 32 vCPUs (AMD EPYC, Intel Xeon).", "a crystal's single points in VASP, in r²SCAN+rVV10, r²SCAN, PBEsol and the LDA, with Bader's charges by critic2 (12 atoms): 322 s on 16 vCPUs (AMD EPYC)."]}